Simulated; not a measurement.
{"formula": "LaNi2Cu", "space_group": "R-3m", "property": "electric field gradients and quadrupole couplings", "method": {"name": "r²SCAN", "program": "our DFT code", "known_error": "In our tests on 74 crystals, 83 quadrupole couplings of various elements lay typically 10% from the measured ones, and within 25% four times in five, though small ones can be far off."}, "notes": ["The gradients are for atoms at rest. Vzz is the tensor's principal value of largest size. A coupling is the size of eQVzz/h, for the isotope's tabulated quadrupole moment Q (Stone, IAEA, INDC(NDS)-0833, 2021). A site's number counts its element's sites in the structure's order.", "The gradient at Ni is less sure than the known error says. In our repeats of gradients over 0.3 × 10²¹ V/m² that passed our other checks, our DFT code's and VASP's sizes differed by over a quarter at 17 of 48 sites of Ni and 12 of 44 of Ir, against 4% of all others."], "caution": "Some of these results are doubtful; see the notes after them.", "values": {"sites": {"La1": {"Vzz_1e21_V_per_m2": 18.0, "asymmetry": 0.0, "isotope": "139La", "quadrupole_coupling_size_MHz": 89.7, "highest_NQR_line_MHz": 19.2}, "La2": {"Vzz_1e21_V_per_m2": 1.28, "asymmetry": 0.0, "isotope": "139La", "quadrupole_coupling_size_MHz": 6.4, "highest_NQR_line_MHz": 1.37}, "Ni": {"Vzz_1e21_V_per_m2": 4.71, "asymmetry": 0.82, "isotope": "61Ni", "quadrupole_coupling_size_MHz": 18.4, "highest_NQR_line_MHz": 10.2}, "Cu1": {"Vzz_1e21_V_per_m2": -6.81, "asymmetry": 0.0, "Vzz_axis": "along c", "isotope": "63Cu", "quadrupole_coupling_size_MHz": 36.2, "highest_NQR_line_MHz": 18.1}, "Cu2": {"Vzz_1e21_V_per_m2": -5.78, "asymmetry": 0.0, "Vzz_axis": "along c", "isotope": "63Cu", "quadrupole_coupling_size_MHz": 30.7, "highest_NQR_line_MHz": 15.4}}}, "structure": {"cell": {"a": 5.097, "c": 24.833}, "sites": [["La", "3a", 0, 0, 0], ["La", "6c", 0, 0, 0.1361], ["Ni", "18h", 0.1657, 0.8343, 0.4142], ["Cu", "3b", 0, 0, 0.5], ["Cu", "6c", 0, 0, 0.3326]], "relaxed_in": "r²SCAN", "starting_structure": "a calculated one from the Alexandria database"}, "ground_state": {"method": "r²SCAN", "program": "our DFT code", "energy_above_hull_meV_per_atom": 14, "magnetic_order": "none"}, "notes_on_the_results": {"notes": ["By Löwdin's projections, Cu1's d orbitals hold 9.69 electrons, and dxy + dx²−y² − (dxz + dyz)/2 − dz² is 0.00, with z along the axis of Vzz; Cu2's d orbitals hold 9.70 electrons, and dxy + dx²−y² − (dxz + dyz)/2 − dz² is +0.02, with z along the axis of Vzz. These counts move charge from anions to cations, so they compare only between sites with like neighbours, and to about 0.03 electron. A positive imbalance makes Vzz more positive, but uneven p orbitals, which aren't counted, often outweigh it.", "At La1, La2 and Ni, a coarser mesh of k-points may change the gradient by up to a quarter, or by 0.04 × 10²¹ V/m² where it is small.", "Where the asymmetry is near 1, Vzz's sign and axis say little."]}, "run_times": {"this_property": ["Our DFT code, r²SCAN single point with electric field gradients (12 atoms, 1,323 k-points): 20 s on 16 vCPUs (AMD EPYC).", "Our DFT code, r²SCAN single point with electric field gradients (12 atoms, 500 k-points): 30 s on 4 vCPUs (AMD EPYC).", "Our DFT code, r²SCAN single point (12 atoms, 500 k-points): 42 s on 4 vCPUs (AMD EPYC).", "Together these used 10 vCPU-minutes."]}}